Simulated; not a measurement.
{"formula": "Rb2NpF6", "space_group": "P-31m", "property": "magnetic ordering temperature, exchange couplings and magnons", "method": {"name": "r²SCAN+U (U = 1 eV on Np) fit to collinear orders' energies, with a classical Monte Carlo", "program": "The DFT code and UppASD 6.0.2", "known_error": "Our tests had too few crystals with such spins to give its error."}, "notes": ["These values belong to the calculated collinear order, which may well not be the real one, and another order would have others.", "The couplings are from the energies of collinear orders, with the relaxed crystal held. 14 runs were made, in cells of up to 36 atoms. The k-meshes have 12 to 24 points.", "The remaining notes are on the crystal's structure and ground state.", "The ground state's moments on neptunium are the spins alone, without the orbital moments that spin–orbit coupling brings. The real moments on neptunium, and their order, may be quite different, or they may vanish.", "With spin–orbit coupling a gap in r²SCAN+U is usually too narrow, so it needn't be nearer the real one than the gap without.", "r²SCAN+U can choose the wrong magnetic order, or give one to a crystal that really has none."], "caution": "The crystal's structure or ground state is in some doubt; see the notes after the results.", "structure": {"cell": {"a": 6.624, "c": 5.193}, "sites": [["Rb", "2c", "1/3", "2/3", 0], ["Np", "1b", 0, 0, 0.5], ["F", "6k", 0.2728, 0, 0.2659]], "relaxed_in": "r²SCAN+U (U = 1 eV on Np)", "starting_structure": "a calculated one from the Alexandria database"}, "values": {"curie_temperature_K": null}, "ground_state": {"method": "r²SCAN+U", "program": "dft", "energy_above_hull_meV_per_atom": 54, "magnetic_order": "ferromagnetic", "kind_of_order_is_decided_in_this_method": false}, "notes_on_the_results": {"notes": ["Because of the f moments of Np, none of the figures below is given as a value.", "They are fitted to E = −Σ J e·e over pairs of unit vectors, so a positive J favours parallel spins. There are 4 couplings, out to 8.4 Å, which take in those of longer bonds. Of the couplings, 1 is too small to tell from none, and taken as none. The fit misses the energies by 0.00 meV per spin, where those energies span 0.00 meV per spin. The spins are Np 3.0 μB, by the orders' net moments. Spin–orbit coupling is left out, and the functional describes the f moments of Np badly, so what follows may be far from the truth.", "No coupling reaches 0.01 meV, so its spins are as good as free, and there are no values.", "The remaining notes are on the crystal's structure and ground state.", "The crystal lies 54 meV per atom above another structure of this formula, one built by analogy with a form of Rb₂UF₆, in space group Cmcm.", "The magnetic order is undecided, since the lowest states are too close to rank with confidence."]}, "run_times": {"this_property": ["r²SCAN+U single point, 6 runs (18 atoms, 24 k-points, spin-polarised): 32 to 80 s each on 4 vCPUs (Intel Xeon), summing to 5.3 min.", "r²SCAN+U single point, 8 runs (36 atoms, 12 k-points, spin-polarised): 25 to 63 s each on 16 vCPUs (Intel Xeon), summing to 5.6 min.", "Together these used 1.8 vCPU-hours."]}}